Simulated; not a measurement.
{"formula": "SnO2", "space_group": "P4_2/mnm", "property": "point defect", "of": {"defect": "interstitial Co"}, "method": {"name": "HSE06 supercell at one k-point, with the atoms relaxed from where r²SCAN left them after a search in PBEsol, and corrected for its size", "program": "VASP 6.6.1, with our DFT code for the band gap and the permittivities, and pydefect 0.10.1 for the correction", "known_error": "Twelve levels of V to Ni in five semiconductors, none an oxide or halide, lay 0.2 eV too near the valence band on average and up to 0.75; those tests had no relaxation in the hybrid. This method failed a later check on impurities of many sorts, though it would have passed without the cases in Ge. It missed 11 of 52 measured levels, and we allowed at most a fifth. With each missed one put at a band edge, it was off by 17% of the gap on average, and a guess of mid-gap by 24%. That leaves out 54 more, which it hadn't settled or hadn't been run for. Of the 33 in hosts other than Ge it missed 2, and was off by 9%, against that guess's 24%."}, "notes": ["Charges from +4 to +1 were calculated, in a supercell of 72 atoms whose images lie 9.5 Å apart. There, at one mean-value k-point, away from Γ, VASP relaxed 22 defect structures with PBEsol, and then, with r²SCAN, the best at each charge that the defect held. A relaxation stops, often at its first step in the second functional, once it is predicted to gain under 4 meV more in the first or 8 meV in the second, and that gain is counted. One that runs out of steps may have up to 50 meV left. The size correction (after Kumagai and Oba) uses a static permittivity of 9.6 to 11.9 by axis.", "Where Co has a partly filled d or f shell, its levels are less sure, since its starting structures and spins come from semilocal functionals, and a hybrid too can misplace such a shell.", "Only its likeliest places were calculated, so a lower one may have been missed. Only the nearest neighbours are listed, so longer bonds may be left out.", "The remaining notes are on the crystal's structure and ground state.", "The gap of an oxide of Zn, Cd, In or tetravalent Sn in r²SCAN is often half the real one."], "caution": "Some of these results are doubtful; see the notes after them.", "values": {"host_band_gap_eV": 2.84, "stable_charges": null, "transition_levels": [{"charges": "+3/+2", "above_valence_band_eV": 0.97, "below_conduction_band_eV": 1.87}, {"charges": "+2/+1", "above_valence_band_eV": null, "below_conduction_band_eV": null}, {"charges": "+1/0", "above_valence_band_eV": null, "below_conduction_band_eV": null}]}, "structure": {"cell": {"a": 4.76, "c": 3.201}, "sites": [["Sn", "2a", 0, 0, 0], ["O", "4f", 0.3059, 0.3059, 0]], "relaxed_in": "r²SCAN", "starting_structure": "a measured one from the Crystallography Open Database"}, "ground_state": {"method": "r²SCAN", "program": "our DFT code", "energy_above_hull_meV_per_atom": 0, "magnetic_order": "none"}, "notes_on_the_results": {"notes": ["VASP then relaxed the perfect cell and four of the defect's structures in HSE06, on the same lattice. The perfect cell's atoms hardly moved. The valence-band top is the perfect cell's highest level, moved by r²SCAN's step from its k-point to the true top, and the gap of 2.8 eV is HSE06's by our DFT code. These values leave out spin–orbit coupling, which hardly changes the ground state's gap.", "With r²SCAN, VASP also ran the states that are stable or nearly so in a larger supercell, of 144 atoms whose images lie 13.5 Å apart, but at a charge of +4, a carrier that was held in the first cell didn't stay localised there. So they all keep the first cell's energies, of which that state's is less sure than usual.", "As the Fermi level rises through the gap, the defect's charge seems to go from +3 to +2, then +1, then 0. (+3/+2) lies 0.97 eV above the valence-band top and 1.87 eV below the conduction-band bottom. (+2/+1) isn't settled: at a charge of +1, a further electron may well be held like the one before it, but this method can't show by how much. (+1/0) isn't settled: at a charge of +1, a further electron may well be held like the one before it, but this method can't show by how much. It isn't known whether the defect can turn negative.", "Counting from the valence-band top, the study from r²SCAN's energies, in the same gap, has (+3/+2) at 1.61 eV; (+2/+1) not settled; (+1/0) not settled. Not all of that study's levels are settled.", "At a charge of +3, it has 6 O at 1.84 to 1.97 Å. At a charge of +2, with three unpaired electrons and 89% of the atoms' spin on one Co, it has 6 O at 1.91 to 2.17 Å.", "The defect's own relaxation in HSE06 gained 0.04 eV at +4, 0.02 eV at +3, 0.01 eV at +2 and 0.03 eV at +1.", "These further numbers aren't settled. By HSE06's own states, at +4, +3, +2 and +1, (+2/+1) lies 0.45 eV inside the conduction band.", "In r²SCAN another spin lay about as low at a charge of +2. The hybrid may not have been run with that spin, so such a charge may be more stable than it seems here.", "HSE06 often makes so wide a gap too narrow, by a few tenths of an eV or, in the widest, by over 2 eV, so levels may lie further from one edge or both than is given, and one just inside the true gap may be missed.", "This defect has no settled list of stable charges in HSE06 or DD-RSH-CAM, so the functionals aren't compared on those, or on whether it has donor or acceptor levels. The one level that can be compared is (+3/+2): r²SCAN, HSE06 and DD-RSH-CAM put it 57%, 34% and 16% of the way up their gaps, and differ by 41% of the gap. Levels that aren't settled in r²SCAN, HSE06 or DD-RSH-CAM are left out of this comparison, and the functionals may differ more on those. These results aren't independent: each hybrid starts from r²SCAN's structures and spins and tries no other charge, and r²SCAN takes HSE06's band edges.", "Across a series of dopants between the atoms in this crystal, r²SCAN and HSE06 agree on the trend of the levels that both give as values. Among 9 dopants, 13 pairs of those levels have the same charges and lie at least 5% of the gap apart in some functional, and both put 13 of these pairs in the same order. That leaves out any level that one of them doesn't settle, on which they may agree less. On whether a dopant can turn positive, negative, both or neither anywhere in the gap, they agree for 8 of the 8 whose stable charges both give. DD-RSH-CAM has too few of those levels to be compared."]}, "run_times": {"this_property": ["Our DFT code, r²SCAN single point (6 atoms, 175 k-points): 2 s on 4 vCPUs (AMD EPYC).", "Our DFT code, HSE06 single point (6 atoms, 175 k-points): 9 s on 16 vCPUs (AMD EPYC).", "Our DFT code, r²SCAN single point with band energies (6 atoms, 250 k-points, bands at 4 k-points): 5 s on 4 vCPUs (AMD EPYC).", "Our DFT code, r²SCAN DFPT Γ-point phonons, permittivity and Born charges with their ground state (6 atoms, 192 k-points, further k-points of its own for the field's response): 4 s on one H100 GPU.", "pydefect, finite-size charge corrections, 36 runs: 2 to 4 s each on 4 vCPUs, summing to 85 s.", "Its runs, timed or not, include those on the perfect crystal, and the semilocal search for the defect's structures."]}}